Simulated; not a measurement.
{"formula": "Tl2AgCrI6", "space_group": "R3", "property": "orbital make-up of the electronic states", "method": {"name": "r²SCAN+U+rVV10 (U = 1 eV on Cr), with Löwdin's projections of the states", "program": "our DFT code", "known_error": "In our tests on eleven compounds of Cr to Ni, VASP's U, which acts on other orbitals than our DFT code's, gave the d states 1 to 9 points more of the valence edge, in one made the lowest empty state another band's, and moved the d states' centre up by up to 0.4 eV and the anion's p down by up to 0.6 in the five where those were compared, while another choice of orbitals often changes a share by 10 to 60% of itself."}, "notes": ["Our DFT code projects the states on free atoms' orbitals, made orthogonal by Löwdin's method, and our own script averages over energy, so counts and shares are approximate.", "A shell's centre is the mean energy of the middle 80% of its filled states, over all its element's atoms, and its marks are the means around their 10% and 90% points. Its count includes its share of the bonds, so a formally empty shell has one too.", "Energies are from the valence-band top, and states are counted down to −12 eV, or −17 for Tl 6s, Tl 6p, Cr 3d and I 5p. A shell may have gaps between its marks, so its centre is a mean and needn't be a level. Weight in a distant band can pull a mark far out, and the centre too.", "The U lowers the filled states of the shell that it acts on and raises the empty ones, so these figures depend on its size.", "The shares of the highest filled and the lowest empty state are means over any states that are degenerate with them. Those within 0.3 eV can differ, since a flatter band nearby can outweigh that state.", "The rest of the states lies in shells that aren't named, such as most elements' outer s, or in no orbital, as between the atoms. Most metals' empty p shells aren't projected on, so their neighbours' counts and shares take in part of that weight.", "These states are calculated without spin–orbit coupling, which would split I 5p and Tl 6p.", "The remaining notes are on the crystal's structure and ground state.", "In our tests on five chlorides and bromides, the gap in r²SCAN with a U was up to 1.5 eV too narrow.", "With spin–orbit coupling a gap in r²SCAN+U+rVV10 is usually too narrow, so it needn't be nearer the real one than the gap without.", "r²SCAN+U+rVV10 can choose the wrong magnetic order, or give one to a crystal that really has none."], "structure": {"cell": {"a": 8.152, "c": 18.676}, "sites": [["Tl", "3a", 0, 0, 0], ["Tl", "3a", 0, 0, 0.4692], ["Ag", "3a", 0, 0, 0.1631], ["Cr", "3a", 0, 0, 0.7555], ["I", "9b", 0.0398, 0.6069, 0.5149], ["I", "9b", 0.1022, 0.3575, 0.3417]], "relaxed_in": "r²SCAN+U+rVV10 (U = 1 eV on Cr)", "starting_structure": "a calculated one from the Alexandria database"}, "values": {"filled_shells": {"Tl 6s": {"electrons_per_atom": 2.0, "centre_eV": -4.24, "lower_mark_eV": -5.3, "upper_mark_eV": -0.7}, "Tl 6p": {"electrons_per_atom": 1.0, "centre_eV": null, "lower_mark_eV": null, "upper_mark_eV": -0.8}, "Ag 4d": {"electrons_per_atom": 9.9, "centre_eV": -3.4, "lower_mark_eV": -4.2, "upper_mark_eV": -1.8}, "Cr 3d": {"electrons_per_atom": 4.7, "centre_eV": -2.41, "lower_mark_eV": -3.7, "upper_mark_eV": -1.1}, "I 5p": {"electrons_per_atom": 5.3, "centre_eV": -1.84, "lower_mark_eV": -4.0, "upper_mark_eV": -0.5}}, "shares_within_0.3_eV_of_the_valence_band_top_percent": {"I 5p": 84, "Tl 6s": 10, "Ag 4d": 3, "Cr 3d": 2, "Tl 6p": 1, "the rest": 1}, "shares_within_0.3_eV_of_the_conduction_band_bottom_percent": {"Cr 3d": 49, "I 5p": 42, "Tl 6p": 1, "the rest": 7}, "shares_of_the_highest_filled_state_percent": {"I 5p": 86, "Tl 6s": 8, "Ag 4d": 3, "Cr 3d": 1, "Tl 6p": 1, "the rest": 1}, "shares_of_the_lowest_empty_state_percent": {"Cr 3d": 52, "I 5p": 36, "Tl 6p": 2, "the rest": 9}, "other_spins_edge_below_the_valence_band_top_eV": 0.07, "other_spins_edge_above_the_conduction_band_bottom_eV": 1.14, "top_and_bottom_have_opposite_spins": false}, "ground_state": {"method": "r²SCAN+U+rVV10", "program": "our DFT code", "energy_above_hull_meV_per_atom": 57, "magnetic_order": "ferromagnetic"}, "notes_on_the_results": {"notes": ["Part of Tl 6p lies far down, among the s bands, which pull its lower mark down to −12.3 eV, and can pull its centre too, which comes out at −3.55 eV, so neither is given as a value."]}, "run_times": {"this_property": ["Our DFT code, r²SCAN+U+rVV10 single point with density of states (10 atoms, 5×5×5 k-mesh, 9×9×9 k-mesh for the density of states, spin-polarised): 3.6 min on 16 vCPUs (Intel Xeon)."]}}